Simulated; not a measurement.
{"formula": "NaLa(CO3)2", "space_group": "Pmc2_1", "property": "Pockels effect", "method": {"name": "r²SCAN perturbation theory for χ⁽²⁾, the Raman tensors, the Born charges and the vibrations at Γ, in a clamped cell at 0 K and at low optical frequency", "program": "The DFT code, with our own scripts for combining those by Veithen, Gonze and Ghosez's formula", "known_error": "In our tests on ten bulk crystals with gaps over 1.5 eV in r²SCAN, a main entry was typically 16% from the measured one and 0.6 to 1.3 times it, but three or four times off against films of AlN and GaN, and other entries were rougher."}, "notes": ["r is in Voigt's notation, with x, y and z along a, b and c. Symmetry gives the entries that aren't listed, and all change sign in the inverted crystal.", "Each largest value is over all polarisations of the light and directions of the field. The field's sense, which isn't given, is the one that makes r positive, and its parts' signs follow that.", "A field E changes the refractive index n by −n³rE/2.", "The remaining notes are on the crystal's structure and ground state.", "The gap in r²SCAN is typically 20 to 30% too narrow, by our tests."], "structure": {"cell": {"a": 5.171, "b": 6.439, "c": 7.188}, "sites": [["Na", "2a", 0, 0.0231, 0], ["La", "2b", 0.5, 0.365, 0.2986], ["C", "2a", 0, 0.4675, 0.969], ["C", "2b", 0.5, 0.0863, 0.7161], ["O", "2a", 0, 0.3557, 0.3866], ["O", "2b", 0.5, 0.2673, 0.6385], ["O", "4c", 0.2174, 0.3788, 0.0049], ["O", "4c", 0.288, 0.0081, 0.2527]], "relaxed_in": "r²SCAN", "starting_structure": "a calculated one from the Materials Project"}, "values": {"largest_r_pm_per_V": 3.65, "largest_n3r_pm_per_V": 17.8, "largest_n3r_over_the_permittivity_along_the_field_pm_per_V": 2.07, "of_the_largest_r": {"light_polarised": "at θ = 53° from z and φ = 90° from x", "field": "at θ = 62° from z and φ = 90° from x", "electrons_part_pm_per_V": 1.2, "ions_part_pm_per_V": 2.45, "clamped_permittivity_along_the_field": 9.48, "vibrations_that_give_most": [{"frequency_cm-1": 174, "part_pm_per_V": 1.12, "kinetic_energy": "51% on O and 36% on La"}, {"frequency_cm-1": 195, "part_pm_per_V": 0.39, "kinetic_energy": "69% on O and 14% on C"}, {"frequency_cm-1": 223, "part_pm_per_V": 0.38, "kinetic_energy": "56% on O, 28% on Na and 11% on C"}]}, "of_the_largest_n3r_over_the_permittivity": {"light_polarised": "at θ = 74° from z and φ = 90° from x", "field": "at θ = 21° from z and φ = 90° from x", "refractive_index": 1.728, "r_pm_per_V": 3.16, "electrons_part_pm_per_V": 1.02, "ions_part_pm_per_V": 2.14, "clamped_permittivity_along_the_field": 7.86, "vibrations_that_give_most": [{"frequency_cm-1": 195, "part_pm_per_V": 1.03, "kinetic_energy": "69% on O and 14% on C"}, {"frequency_cm-1": 251, "part_pm_per_V": 0.67, "kinetic_energy": "78% on O and 11% on C"}]}, "r_pm_per_V": {"r42": 3.35, "r23": 2.97, "r51": -1.26, "r13": -0.87, "r33": -0.48}, "electrons_parts_pm_per_V": {"r42": 1.09, "r23": 0.96, "r51": -0.76, "r13": -0.65, "r33": -0.1}, "ions_parts_pm_per_V": {"r42": 2.25, "r23": 2.01, "r51": -0.5, "r13": -0.22, "r33": -0.38}, "refractive_indices_for_light_polarised": {"along a": 1.755, "along b": 1.737, "along c": 1.623}}, "ground_state": {"method": "r²SCAN", "program": "dft", "energy_above_hull_meV_per_atom": 0, "magnetic_order": "none"}, "notes_on_the_results": {"notes": ["The electrons' response keeps r²SCAN's own gap, which is about 4.8 eV on its k-mesh, though a mesh can miss the band edges. The cell is clamped, as above its acoustic resonances, so the part that a piezoelectric strain adds is left out.", "The product n³r is largest for about the same light and field as r."]}, "run_times": {"this_property": ["r²SCAN DFPT Raman tensors and χ⁽²⁾ with their ground state (20 atoms, 3×3×3 k-mesh, 36-point k-mesh for the density and further k-points of its own for the field's response): 44 s on 16 vCPUs (AMD EPYC).", "r²SCAN DFPT Γ-point phonons, permittivity and Born charges with their ground state (20 atoms, 48 k-points, further k-points of its own for the field's response): 41 s on 16 vCPUs (AMD EPYC).", "Together these used 23 vCPU-minutes."]}}